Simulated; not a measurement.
{"formula": "CdO", "space_group": "Fm-3m", "property": "a calculation that gave no result", "of": {"calculation": "a search for hops in a learned potential", "settings": {"ion": "O", "by": "interstitial"}}, "method": {"name": "a search for hops in a learned potential, for the crystal as relaxed in r²SCAN", "program": "UPET 0.3.1, and the DFT code"}, "notes": ["The remaining notes are on the crystal's structure and ground state.", "The gap of an oxide of Zn, Cd, In or tetravalent Sn in r²SCAN is often half the real one."], "caution": "The crystal's structure or ground state is in some doubt; see the notes after the results.", "structure": {"cell": {"a": 4.706}, "sites": [["Cd", "4a", 0, 0, 0], ["O", "4b", 0.5, 0.5, 0.5]], "relaxed_in": "r²SCAN", "starting_structure": "a measured one from the Crystallography Open Database"}, "ground_state": {"method": "r²SCAN", "program": "dft", "energy_above_hull_meV_per_atom": 0, "magnetic_order": "none"}, "notes_on_the_results": {"notes": ["No barrier is given for interstitial O, since the search in the learned potential failed to reach the saddle of a hop that may decide the barrier, and a second search, in PET-OMat, gave no sound path either. So DFT had no sound path to calculate. The search ran in the learned potential PET-MAD, in a supercell of 54 atoms that repeats every 10.0 Å, with the crystal's lattice held. The interstitial and its saddles were then relaxed again in a cell of 324 atoms (17.3 Å), whose energies are given. The potential has no notion of charge. The interstitial is at (0.41, 0.41, 0.41), with 3 Cd at 2.18 Å and 1 O at 1.44 Å. Energies are counted from the interstitial's lowest form. The lowest hops are one of 0.72 Å along ⟨111⟩, with its saddle at 0.39 eV; one of 2.77 Å, at 1.39 eV in the smaller cell. A saddle that is given only for the smaller cell couldn't be followed into the larger. Of 21 candidate hops, 6 were followed to a saddle, and 4 of those proved to be several hops in a row. As the potential relaxes them, without DFT, the hops that it followed to a saddle cross the crystal in all three directions at 1.39 eV, which is at best an upper limit. That figure doesn't count as a value. Halfway along, and roughly relaxed by the potential in the smaller cell, 2 hops whose saddles weren't reached lie at 0.00 eV and 0.31 eV. The search broke down there, so that is no result. One of their bands had its highest image at 2.60 eV when given up, which is no result either. The search was then repeated with PET-OMat as the potential. As the potential relaxes them, without DFT, the hops that it followed to a saddle cross the crystal in all three directions at 1.18 eV, which is at best an upper limit. That figure doesn't count as a value. Halfway along, and roughly relaxed by the potential in the smaller cell, one hop whose saddle wasn't reached lies at 1.05 eV. The search broke down there, so that is no result. Its band had its highest image at 0.92 eV when given up, which is no result either. Every barrier, place, length and energy here, but the perfect crystal's, comes from structures that the learned potential relaxed and DFT didn't. Fixed settings of the search for hops, unless a run says otherwise: BFGS relaxes the defect's forms to 0.015 eV/Å or for 150 steps, whichever comes first. A band starts with 5 to 9 images between its ends, and has springs of 1 eV/Å² and the improved tangent. FIRE moves it to 0.3 eV/Å or for 25 steps, and then, with its top image climbing and looser limits for the others, to 0.04 eV/Å or for 80 steps. A band that passes a resting place is split there. A top image that hasn't settled is then moved on its own, by BFGS. A hop is given up if its ends relax to other places, if over 0.12 eV/Å is left on its top image, or if an atom jumps over 2.2 Å between images. In a larger cell BFGS relaxes each form and saddle to 0.01 eV/Å or for 110 steps, with a saddle kept from moving along its band. Any band still running 120 minutes into the search is stopped, and so is any relaxation at 180 minutes. Within one search, any second potential only recalculates the energies, with no atom moved, and its figures aren't given here.", "The remaining notes are on the crystal's structure and ground state.", "Learned potentials relaxed some other structures of this formula and put them higher, and DFT didn't calculate them, so one may still be lower."]}, "run_times": {"this_calculation": ["The learned potential PET-MAD, relaxations and nudged elastic bands for an interstitial's hops (55 atoms, at least 6 paths, minima and saddles relaxed again with 325 atoms): 32 min on 16 vCPUs (AMD EPYC).", "The learned potential PET-OMat, relaxations and nudged elastic bands for an interstitial's hops (55 atoms, at least 9 paths, minima and saddles relaxed again with 325 atoms): 24 min on 16 vCPUs (AMD EPYC).", "Together these used 15 vCPU-hours."]}}